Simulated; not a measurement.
{"formula": "Tl2PuBr6", "space_group": "P2_1/c", "property": "magnetic ground state among collinear orders", "method": {"name": "r²SCAN+U (U = 1 eV on Pu)", "program": "dft", "known_error": "Our tests don't give its error for the magnetic order of a compound of Np or Pu, and it can choose the wrong order, or give one to a crystal that really has none."}, "notes": ["The moments are spins alone, and a site's is that within a sphere whose radius is about 0.4 of its atom's shortest bond.", "A label such as Br1 counts that element's sites, in the structure's order.", "The values with spin–orbit coupling rest on a further run, with no atom moved and the spins started along c. All the others leave it out. A small change in an actinide's spin doesn't show that the coupling matters little.", "The moments on plutonium are the spins alone, without the orbital moment, which opposes the spin and is usually as large or larger. The real moments on plutonium, and their order, may be quite different, or they may vanish. With five 5f electrons plutonium's real moment is about 1 μB at most, and with six it is zero, so a larger spin here doesn't mean a larger real moment."], "caution": "Some of these results are doubtful; see the notes after them.", "values": {"magnetic_order": "ferromagnetic", "kind_of_order_is_decided_in_this_method": true, "net_moment_μB_per_formula_unit": 4.0, "magnetisation_T": 0.14, "site_moments_μB": {"Pu": 4.04, "Br1": -0.04, "Br2": -0.04, "Br3": -0.04}, "with_spin_orbit": {"sizes_of_spin_moments_μB": {"Pu": 3.84}, "net_spin_moment_μB_per_formula_unit": 3.87}, "without_it_on_the_same_k_points": {"sizes_of_spin_moments_μB": {"Pu": 4.04}, "net_spin_moment_μB_per_formula_unit": 4.0}, "list_of_orders": [{"order": "parallel spins", "energy_meV_per_magnetic_atom": 0}, {"order": "spins opposed in none of the Pu–Pu pairs at 7.38 Å and half at 7.59 Å", "energy_meV_per_magnetic_atom": 0.6}, {"order": "spins opposed in all of the Pu–Pu pairs at 7.38 Å and none at 7.59 Å", "energy_meV_per_magnetic_atom": 0.7}, {"order": "spins opposed in all of the Pu–Pu pairs at 7.38 Å and half at 7.59 Å", "energy_meV_per_magnetic_atom": 0.7}]}, "structure": {"cell": {"a": 7.383, "b": 8.435, "c": 12.626, "beta": 123.66}, "sites": [["Tl", "4e", 0.2768, 0.0901, 0.7475], ["Pu", "2a", 0, 0, 0], ["Br", "4e", 0.16, 0.0293, 0.2553], ["Br", "4e", 0.2165, 0.7149, 0.0432], ["Br", "4e", 0.355, 0.1752, 0.0463]], "relaxed_in": "r²SCAN+U (U = 1 eV on Pu)", "starting_structure": "a calculated one from the Alexandria database"}, "ground_state": {"method": "r²SCAN+U", "program": "dft", "energy_above_hull_meV_per_atom": 7}, "notes_on_the_results": {"notes": ["By their coarse meshes of k-points, the list's energies can be several meV off.", "The spins lie 7.4 Å or more apart and hardly couple, so they would be paramagnetic at all but the lowest temperatures.", "This is the lowest state found from six collinear starts. The list's distances and energies, per Pu, are from rougher runs with fewer k-points, on the structure relaxed from parallel spins. With the full k-points, and relaxed only where that promised a gain, the best other state lies 0.6 meV per Pu higher. The list leaves out further states, from +0.7 up.", "The electrons with a U may settle in several states, and this is the lowest that a search found in this cell."]}}